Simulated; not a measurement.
{"formula": "Rb2ZnSnSe4", "space_group": "I-42m", "property": "orbital make-up of the electronic states", "method": {"name": "r²SCAN+rVV10, with Löwdin's projections of the states", "program": "our DFT code", "known_error": "In our tests on 61 crystals, our DFT code and VASP agreed within 0.05 eV on a centre and 1 point on a share nine times in ten, but another choice of orbitals often changes a share by 10 to 60% of itself, and typically moves a centre by 0.1 eV, or by 0.3 for an early metal's d and 0.7 for a metal's p."}, "notes": ["Our DFT code projects the states on free atoms' orbitals, made orthogonal by Löwdin's method, and our own script averages over energy, so counts and shares are approximate.", "A shell's centre is the mean energy of the middle 80% of its filled states, over all its element's atoms, and its marks are the means around their 10% and 90% points. Its count includes its share of the bonds, so a formally empty shell has one too.", "In our tests against measurement (in arXiv:1505.05245 and arXiv:2007.11150), r²SCAN put the d states of Zn and Cd 1.6 to 3.2 eV too high.", "Energies are from the valence-band top, and states are counted down to −17 eV. A shell may have gaps between its marks, so its centre is a mean and needn't be a level. Weight in a distant band can pull a mark far out, and the centre too.", "The shares of the highest filled and the lowest empty state are means over any states that are degenerate with them. Those within 0.3 eV can differ, since a flatter band nearby can outweigh that state.", "The rest of the states lies in shells that aren't named, such as most elements' outer s, or in no orbital, as between the atoms. Most metals' empty p shells aren't projected on, so their neighbours' counts and shares take in part of that weight.", "These states are calculated without spin–orbit coupling, which would split Rb 4p, Se 4p and Sn 5p.", "The remaining notes are on the crystal's structure and ground state.", "The gap in r²SCAN+rVV10 is typically 20 to 30% too narrow, by our tests.", "With spin–orbit coupling a gap in r²SCAN+rVV10 is usually too narrow, so it needn't be nearer the real one than the gap without."], "structure": {"cell": {"a": 8.242, "c": 6.748}, "sites": [["Rb", "4c", 0, 0.5, 0], ["Zn", "2a", 0, 0, 0], ["Sn", "2b", 0, 0, 0.5], ["Se", "8i", 0.1621, 0.1621, 0.2464]], "relaxed_in": "r²SCAN+rVV10", "starting_structure": "a calculated one, made by putting other elements into a structure from the Materials Project or the Crystallography Open Database and relaxing it with the learned potential PET-OMat"}, "values": {"filled_shells": {"Rb 4p": {"electrons_per_atom": 6.0, "centre_eV": -10.47, "lower_mark_eV": -11.1, "upper_mark_eV": -10.2}, "Zn 3d": {"electrons_per_atom": 10.0, "centre_eV": -5.91, "lower_mark_eV": -6.1, "upper_mark_eV": -5.7}, "Sn 5s": {"electrons_per_atom": 1.3, "centre_eV": -7.54, "lower_mark_eV": -12.9, "upper_mark_eV": -5.7}, "Sn 5p": {"electrons_per_atom": 2.1, "centre_eV": null, "lower_mark_eV": null, "upper_mark_eV": -2.0}, "Se 4p": {"electrons_per_atom": 4.9, "centre_eV": -1.57, "lower_mark_eV": -4.1, "upper_mark_eV": -0.5}}, "shares_within_0.3_eV_of_the_valence_band_top_percent": {"Se 4p": 95, "Zn 3d": 2, "the rest": 2}, "shares_within_0.3_eV_of_the_conduction_band_bottom_percent": {"Se 4p": 53, "Sn 5s": 32, "Sn 5p": 2, "the rest": 14}, "shares_of_the_highest_filled_state_percent": {"Se 4p": 96, "Zn 3d": 2, "the rest": 2}, "shares_of_the_lowest_empty_state_percent": {"Se 4p": 50, "Sn 5s": 30, "Sn 5p": 1, "the rest": 19}}, "ground_state": {"method": "r²SCAN+rVV10", "program": "our DFT code", "energy_above_hull_meV_per_atom": 0, "magnetic_order": "none"}, "notes_on_the_results": {"notes": ["Part of Sn 5p lies far down, among the s bands, which pull its lower mark down to −12.2 eV, and can pull its centre too, which comes out at −4.81 eV, so neither is given as a value.", "The highest energy at which Rb 4p holds most of the states is −9.89 eV, and the next band begins 3.20 eV above that."]}, "run_times": {"this_property": ["Our DFT code, r²SCAN+rVV10 single point with density of states (8 atoms, 5×5×5 k-mesh, 11×11×11 k-mesh for the density of states): 30 s on 16 vCPUs (Intel Xeon)."]}}